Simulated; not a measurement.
{"material": "amorphous SiO₂/largely crystalline HfO₂ with an oxide layer of Nb", "family": "dipole layers between amorphous silica and largely crystalline hafnia", "design": {"dopant": "Nb", "codopant": null, "share": 50}, "added_cations_1e14_per_cm2": {"Nb": 7.26}, "method": "Learned potentials made this structure. NEP89 quenched the two films, and PET-MAD relaxed them, and then, with every mass set to 25 u, melted the middle of the stack at 5000 K, held it at 3200 K for 4.5 ps, cooled it to 1400 K in 9 ps and then to 100 K, and relaxed it. r²SCAN at 500 eV (PAW, Γ point, dipole correction) then relaxed it for up to 12 steps, towards 0.12 eV/Å. Atoms tagged 0 stayed where the potentials put them, and those tagged 2 moved as one body. The undoped stacks' and crystalline oxides' values were calculated beforehand in the DFT code, with the same PAW files. A threshold shift is the vacuum step of a blank, which is the same stack with a layer of HfO₂, less this stack's.", "check_against_measurements": "This method missed its check: for six elements, differences between mean shifts were 0.32 V off, where 0.25 was allowed and predicting no change gives 0.44. That supports a large change's direction, and not its size. The other quantities are unchecked. No measured shift was compared for Nb.", "limits": "There is no silicon channel, gate metal or fixed charge, and the layer was put at the interface by hand. The potentials have no explicit long-range electrostatics. PET-MAD's energies favour large dipoles more than r²SCAN's do, so it probably exaggerates differences between layers. The slab's free faces can set its gap. The melt's height is fixed by an assumed volume for each oxide, which the added thickness mostly repeats.", "note": "This is one small glass. Its step scatters from glass to glass by 0.6 to 1.2 V, depending on the layer, so only the mean of many is a prediction. A state's shares are as the DFT code divides it among the atoms, and another division would give other shares.", "zero_of_the_shifts": "The blank only adds HfO₂ to HfO₂, which should shift nothing, yet its vacuum step lies 0.26 ± 0.05 V from that of the stack with no layer, for an unknown cause. So the zero of these shifts is unsure by about that much, and those from the blank were mostly more negative than the measured ones. This layer's mean shift is negative from the blank and positive from the stack with no layer, so the calculation doesn't show which way it moves a threshold.", "threshold_shift_of_all_cells_V": {"mean": -0.194, "standard_error": 0.054, "cells": 128, "mean_from_the_stack_with_no_layer": 0.071}, "r2SCAN": {"vacuum_step_hafnia_less_silica_eV": -1.236, "slab_gap_eV": 3.275, "highest_filled_state_shares": {"O": 0.94, "Si": 0.0, "Hf": 0.05, "Nb": 0.01}, "lowest_empty_state_shares": {"O": 0.29, "Si": 0.0, "Hf": 0.03, "Nb": 0.67}, "threshold_shift_V": 0.44, "largest_force_left_eV_per_angstrom": 0.083, "dopants": {"Nb": {"effective_coordination_number": 4.76, "oxygen_bond_angstrom": 1.933, "share_of_its_oxygens_on_Si": 0.12, "share_of_its_oxygens_on_Hf": 0.66}}, "Si_O_Si_bridges": 46, "oxygens_on_one_Si": 4, "O_O_bonds": 0}, "structure_from_the_learned_potentials": {"cell_angstrom": [10.5, 10.5, 30.0], "elements": "O Si O O Si O O O Si O O O Si Si O O Si O O Si Si Si O O O O O O O Si Si O O Si O Si Si O Si O O O O O O O Si O O Si O Si O Si O Si O O O Si O O O Si O O Si Si O O O O O O Hf O O Hf O Hf O Hf O O Hf O O O O O O Hf O O Hf Hf O O Hf O Hf O O O O O O Hf Hf Hf O Hf O Hf Hf O Hf O O O O Hf O O O Hf Hf O O Hf O O O Hf O O Hf O O O Hf O O O O Nb O O Nb Nb O Nb O O O Nb O O O O O O O Nb O Nb O O O Nb O O", "tags": "1110100111100111100000000110110111001101000010001111101001101001000010112221222212112121221121211111221121111122211211221122122112221211122212211111111111111111111111111111", "positions_angstrom": [[0.085, 7.732, 12.239], [9.728, 9.098, 12.156], [5.969, 6.175, 9.2], [5.727, 4.44, 7.446], [3.058, 8.08, 11.194], [9.86, 3.636, 6.047], [4.069, 10.345, 7.785], [7.518, 7.797, 10.623], [1.943, 1.884, 10.919], [7.017, 3.964, 9.902], [6.014, 7.727, 13.118], [3.89, 1.062, 5.443], [5.192, 7.603, 6.231], [6.135, 0.927, 11.055], [0.621, 5.214, 12.788], [3.187, 5.777, 9.257], [1.675, 6.397, 9.376], [2.062, 2.992, 5.795], [9.553, 6.292, 6.205], [6.739, 4.906, 8.604], [4.602, 10.347, 6.24], [10.162, 10.208, 6.672], [0.714, 2.523, 7.983], [4.682, 3.587, 5.358], [3.867, 2.398, 7.701], [8.3, 8.875, 12.865], [2.342, 1.34, 12.386], [0.279, 1.008, 5.875], [8.913, 2.292, 9.215], [8.463, 8.609, 9.547], [3.622, 2.554, 6.082], [1.897, 7.893, 10.035], [4.888, 1.324, 12.005], [6.95, 8.482, 12.038], [6.201, 0.14, 6.408], [4.479, 6.776, 9.074], [1.121, 6.755, 12.998], [0.547, 1.274, 10.396], [4.22, 1.172, 8.727], [3.071, 1.386, 9.868], [7.399, 4.626, 5.47], [4.439, 8.884, 5.533], [8.222, 4.952, 7.918], [5.248, 6.187, 5.436], [5.637, 1.149, 9.506], [1.017, 6.368, 7.912], [5.783, 4.693, 5.854], [9.318, 7.638, 8.54], [3.978, 7.679, 15.16], [0.386, 4.458, 11.369], [3.312, 9.531, 11.834], [3.67, 0.422, 12.564], [8.788, 0.57, 19.037], [8.778, 4.847, 6.371], [6.37, 9.889, 11.441], [7.301, 9.563, 6.91], [8.658, 9.953, 6.131], [1.63, 3.45, 11.108], [0.592, 5.584, 10.241], [10.303, 7.266, 7.296], [7.431, 1.867, 11.341], [10.142, 0.188, 8.227], [4.367, 7.405, 7.601], [8.198, 3.014, 10.472], [7.586, 9.566, 8.513], [0.325, 8.695, 6.642], [10.347, 1.604, 8.994], [0.586, 2.57, 6.367], [9.396, 3.786, 11.294], [6.732, 8.081, 6.508], [9.461, 9.437, 10.575], [4.42, 7.758, 10.373], [8.744, 9.492, 22.627], [5.244, 6.769, 22.826], [1.745, 8.243, 24.212], [5.328, 5.38, 18.733], [3.486, 1.847, 24.636], [10.491, 0.406, 23.106], [5.238, 4.239, 22.63], [10.491, 5.655, 23.113], [6.948, 5.442, 21.021], [5.246, 8.242, 24.217], [5.381, 7.751, 19.708], [3.15, 8.276, 17.808], [6.992, 0.405, 23.113], [2.88, 7.911, 20.451], [6.99, 1.844, 24.641], [8.472, 2.764, 17.353], [10.494, 9.538, 24.579], [1.742, 6.768, 22.824], [8.812, 7.587, 17.491], [8.628, 4.312, 20.453], [1.741, 1.519, 22.82], [5.293, 0.544, 18.952], [8.738, 2.991, 24.217], [1.788, 9.485, 20.493], [3.56, 0.082, 20.924], [1.296, 1.693, 15.257], [6.932, 1.744, 18.301], [3.511, 5.195, 20.831], [1.739, 2.99, 24.213], [6.998, 9.538, 24.589], [1.924, 0.271, 18.908], [3.724, 3.141, 15.388], [3.494, 7.099, 24.636], [0.645, 2.839, 17.613], [4.502, 2.513, 20.354], [5.374, 4.245, 20.462], [9.703, 6.826, 15.711], [3.585, 6.654, 19.044], [10.491, 1.844, 24.637], [3.492, 5.655, 23.111], [8.743, 6.769, 22.825], [0.227, 1.448, 19.05], [1.548, 4.277, 20.492], [8.741, 1.522, 22.824], [10.29, 6.763, 18.991], [0.142, 8.648, 19.562], [3.496, 9.541, 24.588], [10.496, 7.096, 24.64], [1.95, 2.361, 20.07], [8.779, 9.478, 20.488], [5.25, 9.489, 22.631], [5.242, 1.518, 22.827], [3.336, 3.275, 18.115], [8.745, 8.242, 24.214], [6.991, 5.654, 23.114], [10.406, 5.523, 20.962], [10.157, 3.08, 20.164], [3.491, 0.405, 23.11], [6.982, 4.287, 24.591], [1.748, 9.49, 22.626], [9.429, 9.088, 15.529], [5.238, 2.993, 24.216], [7.019, 10.441, 21.064], [0.013, 0.212, 20.982], [5.322, 9.628, 20.399], [8.733, 4.241, 22.633], [6.996, 7.095, 24.642], [1.739, 4.24, 22.63], [7.092, 7.018, 18.751], [10.484, 4.287, 24.587], [3.487, 4.29, 24.588], [10.222, 0.333, 17.123], [1.764, 9.605, 15.543], [3.489, 1.621, 19.051], [5.808, 3.038, 17.371], [0.726, 7.13, 17.104], [9.888, 2.986, 16.263], [0.043, 0.09, 14.994], [3.37, 5.805, 17.063], [8.614, 9.727, 17.334], [7.871, 6.743, 14.894], [6.223, 7.47, 16.86], [2.605, 7.047, 12.382], [2.449, 7.9, 16.164], [5.497, 5.223, 15.38], [9.4, 1.614, 14.927], [1.001, 7.041, 14.593], [7.124, 3.031, 19.925], [10.497, 10.177, 13.122], [8.647, 5.431, 18.789], [1.618, 5.737, 19.121], [3.114, 1.366, 15.469], [7.307, 0.305, 16.752], [5.998, 6.98, 15.076], [8.536, 7.506, 20.212], [7.395, 9.127, 18.831], [3.626, 0.875, 17.097], [4.439, 4.269, 16.795], [3.932, 0.274, 14.152], [9.835, 4.791, 15.778]]}, "structure_after_r2SCAN": {"cell_angstrom": [10.5, 10.5, 30.0], "elements": "O Si O O Si O O O Si O O O Si Si O O Si O O Si Si Si O O O O O O O Si Si O O Si O Si Si O Si O O O O O O O Si O O Si O Si O Si O Si O O O Si O O O Si O O Si Si O O O O O O Hf O O Hf O Hf O Hf O O Hf O O O O O O Hf O O Hf Hf O O Hf O Hf O O O O O O Hf Hf Hf O Hf O Hf Hf O Hf O O O O Hf O O O Hf Hf O O Hf O O O Hf O O Hf O O O Hf O O O O Nb O O Nb Nb O Nb O O O Nb O O O O O O O Nb O Nb O O O Nb O O", "tags": "1110100111100111100000000110110111001101000010001111101001101001000010112221222212112121221121211111221121111122211211221122122112221211122212211111111111111111111111111111", "positions_angstrom": [[0.003, 7.708, 12.153], [9.702, 9.11, 12.088], [5.966, 6.171, 9.202], [5.727, 4.44, 7.446], [3.057, 8.134, 11.15], [9.86, 3.636, 6.047], [4.069, 10.345, 7.785], [7.525, 7.786, 10.59], [1.95, 1.896, 10.912], [7.024, 3.974, 9.904], [5.948, 7.793, 13.002], [3.89, 1.062, 5.443], [5.192, 7.603, 6.231], [6.153, 0.963, 11.011], [0.639, 5.231, 12.767], [3.186, 5.788, 9.274], [1.683, 6.428, 9.368], [2.062, 2.992, 5.795], [9.553, 6.292, 6.205], [6.739, 4.906, 8.604], [4.602, 10.347, 6.24], [10.162, 10.208, 6.672], [0.714, 2.523, 7.983], [4.682, 3.587, 5.358], [3.867, 2.398, 7.701], [8.269, 8.926, 12.802], [2.366, 1.379, 12.388], [0.279, 1.008, 5.875], [8.913, 2.296, 9.202], [8.462, 8.611, 9.523], [3.622, 2.554, 6.082], [1.901, 7.943, 9.982], [4.913, 1.348, 11.967], [6.935, 8.522, 11.957], [6.201, 0.14, 6.408], [4.479, 6.776, 9.074], [1.088, 6.792, 12.917], [0.549, 1.29, 10.4], [4.22, 1.172, 8.727], [3.074, 1.367, 9.871], [7.399, 4.626, 5.47], [4.439, 8.884, 5.533], [8.222, 4.952, 7.918], [5.248, 6.187, 5.436], [5.653, 1.204, 9.468], [1.017, 6.368, 7.912], [5.783, 4.693, 5.854], [9.318, 7.638, 8.54], [3.872, 7.8, 15.002], [0.404, 4.472, 11.348], [3.316, 9.574, 11.809], [3.702, 0.457, 12.546], [8.647, 0.657, 18.833], [8.778, 4.847, 6.371], [6.376, 9.913, 11.327], [7.301, 9.563, 6.91], [8.658, 9.953, 6.131], [1.647, 3.468, 11.079], [0.608, 5.617, 10.24], [10.303, 7.266, 7.296], [7.453, 1.882, 11.331], [10.142, 0.188, 8.227], [4.367, 7.405, 7.601], [8.214, 3.028, 10.461], [7.586, 9.566, 8.513], [0.325, 8.695, 6.642], [10.347, 1.604, 8.994], [0.586, 2.57, 6.367], [9.416, 3.802, 11.272], [6.732, 8.081, 6.508], [9.445, 9.467, 10.52], [4.422, 7.794, 10.345], [8.6, 9.604, 22.423], [5.101, 6.881, 22.622], [1.601, 8.355, 24.008], [5.222, 5.509, 18.512], [3.342, 1.959, 24.432], [10.347, 0.518, 22.902], [5.094, 4.351, 22.425], [10.347, 5.767, 22.909], [6.787, 5.544, 20.8], [5.103, 8.354, 24.012], [5.232, 7.871, 19.526], [3.074, 8.409, 17.617], [6.848, 0.517, 22.909], [2.668, 7.996, 20.22], [6.846, 1.956, 24.437], [8.472, 2.824, 17.151], [10.351, 9.65, 24.375], [1.598, 6.88, 22.62], [8.688, 7.664, 17.323], [8.482, 4.417, 20.255], [1.597, 1.631, 22.616], [5.201, 0.709, 18.762], [8.595, 3.103, 24.013], [1.634, 9.601, 20.298], [3.428, 0.176, 20.701], [1.104, 1.864, 15.108], [6.841, 1.886, 18.044], [3.376, 5.316, 20.621], [1.595, 3.103, 24.009], [6.854, 9.65, 24.385], [1.779, 0.386, 18.732], [3.515, 3.197, 15.313], [3.35, 7.211, 24.432], [0.622, 2.935, 17.437], [4.378, 2.582, 20.302], [5.213, 4.337, 20.239], [9.621, 6.93, 15.573], [3.443, 6.763, 18.84], [10.347, 1.956, 24.433], [3.348, 5.768, 22.907], [8.6, 6.881, 22.621], [0.084, 1.559, 18.849], [1.409, 4.393, 20.283], [8.597, 1.634, 22.62], [10.16, 6.885, 18.822], [-0.027, 8.787, 19.363], [3.353, 9.653, 24.383], [10.352, 7.208, 24.436], [1.799, 2.461, 19.923], [8.638, 9.588, 20.299], [5.106, 9.601, 22.427], [5.098, 1.63, 22.623], [3.338, 3.468, 18.106], [8.602, 8.354, 24.01], [6.848, 5.766, 22.91], [10.269, 5.641, 20.76], [10.019, 3.209, 19.93], [3.348, 0.517, 22.906], [6.838, 4.399, 24.386], [1.604, 9.602, 22.422], [9.328, 9.164, 15.375], [5.095, 3.105, 24.011], [6.889, 10.564, 20.865], [-0.138, 0.338, 20.781], [5.212, 9.763, 20.178], [8.589, 4.353, 22.428], [6.852, 7.207, 24.437], [1.595, 4.352, 22.426], [6.949, 7.096, 18.594], [10.34, 4.399, 24.382], [3.344, 4.402, 24.383], [10.106, 0.433, 16.933], [1.736, 9.853, 15.38], [3.363, 1.744, 18.955], [5.748, 3.17, 17.096], [0.618, 7.306, 16.963], [9.899, 3.073, 16.05], [-0.087, 0.209, 14.845], [3.23, 5.916, 16.864], [8.484, 9.805, 17.163], [7.782, 6.771, 14.761], [6.117, 7.583, 16.684], [2.571, 7.093, 12.316], [2.359, 8.067, 15.979], [5.354, 5.314, 15.196], [9.26, 1.681, 14.72], [0.961, 7.161, 14.492], [6.979, 3.154, 19.671], [10.496, 10.202, 12.994], [8.531, 5.537, 18.604], [1.477, 5.827, 18.906], [2.934, 1.398, 15.347], [7.205, 0.371, 16.529], [5.925, 7.053, 14.924], [8.392, 7.614, 20.044], [7.25, 9.217, 18.644], [3.459, 1.063, 17.0], [4.315, 4.384, 16.616], [3.976, 0.357, 14.134], [9.817, 4.887, 15.613]]}, "run_times": ["melt and quench of 2 cells with the learned potential PET-MAD, 64 runs (172 atoms): 2,460 to 5,323 s each on 4 vCPUs (AMD EPYC, Intel Xeon).", "r²SCAN relaxation, 128 runs (172 atoms): 103 to 619 s each on 16 vCPUs (AMD EPYC, Intel Xeon).", "HSE06 single point, 4 runs (172 atoms): 422 to 573 s each on 16 vCPUs (AMD EPYC)."]}